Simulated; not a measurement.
{"formula": "Sr8Ga2Sn", "space_group": "C2/m", "property": "electric field gradients and quadrupole couplings", "method": {"name": "r²SCAN", "program": "dft", "known_error": "In our tests on 74 crystals, none a known magnet or with a U, 83 quadrupole couplings lay typically 10% from the measured ones, but small ones can be far off, and in four salts with nearly degenerate d orbitals Fe's Mössbauer splittings were mostly 1.6 to 3 times too large."}, "notes": ["The gradients are for atoms at rest. Vzz is the tensor's principal value of largest size. A coupling is the size of eQVzz/h, for the isotope's tabulated quadrupole moment Q (Stone, IAEA, INDC(NDS)-0833, 2021). A site's number counts its element's sites in the structure's order.", "Spin–orbit coupling is left out, which can move the gradients at and beside Sn. In our tests it moved some heavy elements' by next to nothing, and Bi's in Bi₂Se₃ by over half.", "The gradients are those of the magnetic state, whose order, uneven filling of the orbitals or slight distortion can give a site a gradient or an asymmetry that the structure's symmetry forbids. Where it makes a site's atoms differ, the largest is given. An NQR line leaves out the hyperfine field of that order, which would split it."], "caution": "Some of these results are doubtful; see the notes after them.", "values": {"sites": {"Sr1": {"Vzz_1e21_V_per_m2": 4.25, "asymmetry": 0.47, "isotope": "87Sr", "quadrupole_coupling_size_MHz": 31.3, "highest_NQR_line_MHz": 5.13}, "Sr2": {"Vzz_1e21_V_per_m2": -1.09, "asymmetry": 0.19, "isotope": "87Sr", "quadrupole_coupling_size_MHz": 8.06, "highest_NQR_line_MHz": 1.34}, "Sr3": {"Vzz_1e21_V_per_m2": 2.48, "asymmetry": 0.77, "isotope": "87Sr", "quadrupole_coupling_size_MHz": 18.3, "highest_NQR_line_MHz": 2.9}, "Sr4": {"Vzz_1e21_V_per_m2": 4.3, "asymmetry": 0.58, "isotope": "87Sr", "quadrupole_coupling_size_MHz": 31.7, "highest_NQR_line_MHz": 5.14}, "Ga": {"Vzz_1e21_V_per_m2": -4.35, "asymmetry": 0.78, "Vzz_axis": "along b", "isotope": "69Ga", "quadrupole_coupling_size_MHz": 18.0, "highest_NQR_line_MHz": 9.86}, "Sn": {"Vzz_1e21_V_per_m2": 7.63, "asymmetry": 0.03}}}, "structure": {"cell": {"a": 20.242, "b": 5.641, "c": 7.967, "beta": 108.71}, "sites": [["Sr", "4i", 0.0965, 0, 0.4511], ["Sr", "4i", 0.1717, 0, 0.9668], ["Sr", "4i", 0.295, 0, 0.6807], ["Sr", "4i", 0.4658, 0, 0.209], ["Ga", "4i", 0.3175, 0, 0.2991], ["Sn", "2a", 0, 0, 0]], "relaxed_in": "r²SCAN", "starting_structure": "a calculated one from the Alexandria database"}, "ground_state": {"method": "r²SCAN", "program": "dft", "energy_above_hull_meV_per_atom": 41, "magnetic_order": "ferromagnetic", "kind_of_order_is_decided_in_this_method": false}, "notes_on_the_results": {"notes": ["By Löwdin's projections, Ga's p orbital along the axis of Vzz holds 0.96 electrons, and the two across it 0.86 each on average. These counts move charge from anions to cations, so they compare only between sites with like neighbours, and to about 0.03 electron. In our tests an imbalance of under 0.2 electron followed the gradient poorly.", "At Sr1, Sr2, Sr3, Sr4 and Sn, a coarser mesh of k-points may change the gradient by up to a quarter, or by 0.04 × 10²¹ V/m² where it is small.", "The remaining notes are on the crystal's structure and ground state.", "DFT often gives a metal weak moments that the real one lacks, so this one's may not be real."]}, "run_times": {"this_property": ["r²SCAN single point with electric field gradients, 2 runs (11 atoms, spin-polarised): 67 s (243 k-points) and 2.0 min (450 k-points) on 16 vCPUs (AMD EPYC).", "r²SCAN single point (11 atoms, 243 k-points, spin-polarised): 78 s on 16 vCPUs (AMD EPYC).", "Together these used 70 vCPU-minutes."]}}